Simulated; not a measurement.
{"formula": "In2TeS2", "space_group": "I4_1md", "property": "Raman spectrum", "method": {"name": "harmonic modes at Γ, from force constants by displacements in r²SCAN+rVV10, and Born charges and Raman tensors by perturbation theory in r²SCAN, with Placzek's formula for a powder's areas at 532 nm and 300 K, off resonance", "program": "The DFT code, with our own scripts for the modes, their symmetries and their areas", "known_error": "In our tests on 40 insulators, half of 110 measured Raman lines were met within 1.4%, and nine in ten within 7%; the line of largest area was the one that is measured strongest in 8 of 10 crystals (whose spectra we took from memory), and no efficiency was set against a measured one."}, "notes": ["Strongest means of largest area. Widths aren't calculated, and a narrow line may stand taller.", "Only a few kinds of bond are examined in naming a mode's motion, so it may also stretch others.", "Polar modes are given at their transverse frequencies, with only the Raman area that is scattered within about 15 cm⁻¹ of those. Their longitudinal and oblique waves scatter at other frequencies, and are left out of the lines, the total and the shares.", "The values leave out spin–orbit coupling.", "The remaining notes are on the crystal's structure and ground state.", "The gap in r²SCAN+rVV10 is typically 20 to 30% too narrow, by our tests."], "caution": "Some of these results are doubtful; see the notes after them.", "structure": {"cell": {"a": 7.53, "c": 10.926}, "sites": [["In", "8b", 0, 0.2286, 0], ["Te", "4a", 0, 0, 0.5843], ["S", "8b", 0, 0.2555, 0.2255]], "relaxed_in": "r²SCAN+rVV10", "starting_structure": "a calculated one, made by putting other elements into a structure from the Materials Project or the Crystallography Open Database and relaxing it with the learned potential PET-OMat"}, "values": {"lines_allowed_by_symmetry": 18, "strongest_line_cm-1": 177, "strongest_line_percent_of_area": 47, "strongest_line_efficiency_1e-9_per_cm_per_sr": 2200, "total_efficiency_1e-9_per_cm_per_sr": 4700, "lines": [{"frequency_cm-1": 30, "symmetry": "B2", "area_percent_of_strongest": null, "kinetic_energy_and_motion": "In 83%, S 17%"}, {"frequency_cm-1": 41, "symmetry": "E", "area_percent_of_strongest": null, "kinetic_energy_and_motion": "Te 75%, In 22%"}, {"frequency_cm-1": 43, "symmetry": "E", "area_percent_of_strongest": null, "kinetic_energy_and_motion": "In 56%, Te 35%"}, {"frequency_cm-1": 64, "symmetry": "B1", "area_percent_of_strongest": 15, "kinetic_energy_and_motion": "Te 59%, In 37%"}, {"frequency_cm-1": 84, "symmetry": "E", "area_percent_of_strongest": 5, "kinetic_energy_and_motion": "In 72%, S 25%"}, {"frequency_cm-1": 99, "symmetry": "A1", "area_percent_of_strongest": 25, "kinetic_energy_and_motion": "In 60%, Te 33%"}, {"frequency_cm-1": 150, "symmetry": "B1", "area_percent_of_strongest": "<1", "kinetic_energy_and_motion": "In 78%, S 18%"}, {"frequency_cm-1": 171, "symmetry": "E", "area_percent_of_strongest": 18, "kinetic_energy_and_motion": "Te 56%, In 38%"}, {"frequency_cm-1": 177, "symmetry": "A1", "area_percent_of_strongest": 100, "kinetic_energy_and_motion": "In 45%, Te 36%, S 19%"}, {"frequency_cm-1": 182, "symmetry": "B1", "area_percent_of_strongest": 1, "kinetic_energy_and_motion": "In 56%, Te 37%"}, {"frequency_cm-1": 230, "symmetry": "B2", "area_percent_of_strongest": 3, "kinetic_energy_and_motion": "S 83%, In 17%; stretches In–S"}, {"frequency_cm-1": 242, "symmetry": "E", "area_percent_of_strongest": 3, "kinetic_energy_and_motion": "S 82%, In 18%; stretches In–S"}, {"frequency_cm-1": 277, "symmetry": "E", "area_percent_of_strongest": "<1", "kinetic_energy_and_motion": "S 73%, In 27%; stretches In–S"}, {"frequency_cm-1": 290, "symmetry": "B1", "area_percent_of_strongest": "<1", "kinetic_energy_and_motion": "S 80%, In 20%; stretches In–S"}, {"frequency_cm-1": 291, "symmetry": "A1", "area_percent_of_strongest": 5, "kinetic_energy_and_motion": "S 82%, In 18%; stretches In–S"}, {"frequency_cm-1": 303, "symmetry": "A1", "area_percent_of_strongest": 31, "kinetic_energy_and_motion": "S 77%, In 22%; stretches In–S"}, {"frequency_cm-1": 306, "symmetry": "E", "area_percent_of_strongest": 5, "kinetic_energy_and_motion": "S 86%; stretches In–S"}, {"frequency_cm-1": 349, "symmetry": "B1", "area_percent_of_strongest": "<1", "kinetic_energy_and_motion": "S 91%; stretches In–S"}], "optical_modes_by_where_symmetry_allows_them": {"Raman": "5B1 + 2B2", "Raman and infrared": "4A1 + 7E", "neither Raman nor infrared": "2A2"}, "mean_electronic_permittivity": 5.52}, "ground_state": {"method": "r²SCAN+rVV10", "program": "dft", "energy_above_hull_meV_per_atom": 35, "magnetic_order": "none"}, "notes_on_the_results": {"notes": ["Its lines under 50 cm⁻¹ aren't counted among the strongest, in the shares or in the efficiencies. They lie close to the laser's own line, and their areas go nearly as the inverse square of an unsure frequency. As calculated, and in percent of the strongest line above 50 cm⁻¹, those areas are 18 at 30, 2 at 41 and 34 at 43 cm⁻¹.", "In the vibration at 177 cm⁻¹, with the largest move of an atom taken as 0.1 Å, the first-order changes of length include −0.01 to +0.04 Å for In–S (2.47 to 2.53 Å long, and changing most at 2.47) and +0.14 Å for In–Te (2.73 Å long).", "With a least direct gap of only 2.03 eV in r²SCAN+rVV10, the Raman strengths are rough, and in our test a gap of 1.2 eV gave ZnO the wrong strongest line. They grow fast as a gap narrows, so any error in the gap shows in them, and a laser of 2.33 eV that is near the real gap, or above it, gives other strengths, by resonance.", "A separate calculation of its harmonic spectrum, by frozen waves, found no imaginary mode at its own wavevectors."]}, "run_times": {"this_property": ["r²SCAN+rVV10 finite-difference Γ-point phonons with their ground state (10 atoms, 75 k-points): 58 s on 16 vCPUs (AMD EPYC).", "r²SCAN DFPT permittivity and Born charges with their ground state (10 atoms, 75 k-points, further k-points of its own for the field's response): 21 s on 16 vCPUs (AMD EPYC).", "r²SCAN DFPT Raman tensors and χ⁽²⁾ with their ground state (10 atoms, 3×3×3 k-mesh, 5×5×5 k-mesh for the density and further k-points of its own for the field's response): 3.0 min on 16 vCPUs (AMD EPYC).", "Together these used 69 vCPU-minutes."]}}